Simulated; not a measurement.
{"material": "amorphous HfO₂", "defect": "Gd in place of Hf", "method": "These results are calculated by density functional theory, in the hybrid HSE06 unless a key names another functional. The film is modelled by 6 periodic cells, with no surface, which were chosen from 12 for a low energy and a wide gap. First the learned potential PET-MAD-S 1.6 quenched them from the melt at about 70 K/ps, with springs to keep hot anions from pairing. r²SCAN then aged each by keeping whichever of over 100 local disturbances lowered it, and r²SCAN+rVV10 relaxed it to zero stress. Plain r²SCAN then relaxed its atoms once more. Each site is a random Hf atom of a cell. The film only relaxes about the defect, and isn't melted or annealed with it, so an impurity that was there during growth may be bonded otherwise. Our plane-wave PAW DFT code relaxed each charge at fixed volume and spin, first in r²SCAN (500 eV) from distorted starts and from the neighbouring charges' structures, and then in HSE06 (450 eV) from the best of those, at Γ. Spin–orbit coupling and zero-point motion are left out. Charged cells have Kumagai and Oba's correction, and vertical levels that of Gake et al., both in our own code, with the film's dielectric constants from perturbation theory in r²SCAN, at Γ in one to three of its cells.", "known_error": "In our tests, mostly on vacancies, H and main-group guests in oxides and nitrides, a site's thermodynamic level in HSE06 moved by 0.05 eV in VASP at the same structures (root mean square), by 0.2 in a cell four times as large, and by 0.2 with 60% more starts, which moved a mean of six sites by 0.1. Most hardly moved, and a few by 1 eV or more. Those starts moved HSE06's vertical levels by 0.4 eV, and formation energies in both HSE06 and r²SCAN by 0.2, apart from two sites in Si₃N₄. Where we compared them, HSE06's gaps of such cells lay from about 1.5 eV under measured ones (SiO₂ and AlN) to about 1 over (Nb₂O₅), so whether a level near an edge is in a real film's gap isn't settled.", "check_against_measurements": "In HSE06, eleven vertical levels in amorphous oxides were 0.9 eV from measured absorption, photoemission and detrapping energies (root mean square), which misses our bar of 0.6, though an absorption also has the attraction that these leave out. The error in a change was 1.2 eV, against 2.1 for predicting none. HSE06's thermodynamic levels in two silicate glasses failed against redox potentials in melts: under 80% of pairs were in order, and changes were worse than predicting none. A melt compensates each charge and these cells don't, and the errors follow the defect's charge, by about 1 eV for each unit.", "warnings": ["Where a relaxed state has an unpaired hole on the film's anions, its spin was only tried parallel to the 4f shell's."], "definitions": "A level is the Fermi level at which two relaxed charges are equal in energy, whatever barrier lies between them. A vertical level keeps the atoms of its first charge, and has no attraction between electron and hole. Each method's edges are its own highest filled and lowest empty levels of the same cell with nothing added. They can be tail states, and they and the film's own traps can lie on the miscoordinated atoms that a fast quench leaves. U is the level at which a charge gains an electron less that at which it loses one. It is given only at sites where every carrier is on or beside the defect, and the spin on the Gd changes in both steps with no bond between anions made or broken, so its mean needn't be the difference of the mean levels. A carrier counts as spread if under about half of it lies in a sphere of 15 atoms' volume. So small a cell can't hold a shallow, hydrogen-like state. A state with no unpaired electron is spin-restricted. Each method has its own state of each charge, which is the lowest that it found, except that one with a spread carrier has to be 0.7 eV lower to count, and one with a carrier trapped elsewhere 0.5 eV. Charges that weren't tried can be lower, as the film itself can trap further carriers. A bond is any contact within 0.45 Å of the covalent radii's sum that no third atom bridges at over 80°. Formation energies have the Fermi level at the method's own valence edge, and exchange atoms with hcp Gd and hcp Hf. They leave out what the glass itself gained, where undoing the defect shows a gain. If the Gd held all the change, its formal valence would be the charge plus 4. An atom's spin or share is that in its Voronoi cell.", "charges_tried": ["0", "−1"], "site": "3 of 6", "place_angstrom": [7.64, 8.37, 9.2], "bonds_of_the_Hf_that_was_there_in_r2scan": "O at 2.02, O at 2.06, O at 2.11, O at 2.13, O at 2.14, O at 2.24, O at 2.25 Å", "the_host_cells_atoms_by_number_of_bonds_in_r2scan": {"Hf": {"5": 1, "6": 13, "7": 21, "8": 1}, "O": {"2": 1, "3": 49, "4": 21, "5": 1}}, "structure_before_relaxing_made_from_the_r2scan_host": {"lattice_angstrom": [[10.938, -0.028, -0.03], [-0.025, 11.198, -0.152], [-0.032, -0.155, 10.97]], "positions_angstrom": {"Hf1": [6.68, 6.66, 3.52], "Hf2": [5.98, 1.16, 1.39], "Hf3": [10.53, 9.28, 6.73], "Hf4": [8.79, 0.35, 9.76], "Hf5": [5.12, 8.15, 1.07], "Hf6": [5.06, 5.29, 9.14], "Hf7": [2.03, 9.23, 1.51], "Hf8": [10.78, 1.2, 7.3], "Hf9": [0.88, 11.02, 4.26], "Hf10": [2.1, 4.07, 8.31], "Hf11": [6.44, 10.15, 6.79], "Hf12": [2.28, 2.23, 1.56], "Hf13": [10.41, 8.07, 0.11], "Hf14": [1.04, 5.84, 5.53], "Hf15": [5.57, 2.1, 8.78], "Hf16": [10.15, 6.3, 8.27], "Hf17": [4.31, 5.18, 5.21], "Hf18": [4.87, 4.41, 1.29], "Hf19": [6.79, 6.37, 6.71], "Hf20": [10.22, 4.42, 2.96], "Hf21": [9.7, 7.99, 3.35], "Hf22": [2.2, 5.89, 10.92], "Hf23": [1.15, -0.02, 10.28], "Hf24": [4.48, 10.11, 9.85], "Hf25": [7.17, 3.62, 3.73], "Hf26": [3.73, 8.35, 4.34], "Hf27": [1.99, 2.65, 5.27], "Hf28": [8.8, 1.16, 4.87], "Hf29": [8.14, 5.59, 0.51], "Hf30": [3.17, 10.43, 6.83], "Hf31": [6.45, 10.24, 3.34], "Hf32": [9.12, 10.87, 1.59], "Hf33": [5.0, 1.33, 5.14], "Hf34": [8.44, 3.49, 8.12], "Hf35": [10.64, 3.07, 10.77], "O36": [4.13, 3.11, 4.81], "O37": [10.12, 0.3, 3.44], "O38": [2.72, 10.81, 8.86], "O39": [5.93, 8.7, 10.24], "O40": [3.45, 8.84, 10.97], "O41": [2.77, 8.72, 6.07], "O42": [6.44, 3.84, 8.11], "O43": [6.55, 6.6, 8.76], "O44": [6.88, 2.2, 5.1], "O45": [9.47, 10.98, 6.2], "O46": [2.85, 4.48, 1.15], "O47": [9.28, 4.02, 1.08], "O48": [10.67, 6.25, 3.95], "O49": [9.57, 6.83, 1.56], "O50": [7.49, 10.39, 8.51], "O51": [5.23, 0.78, 10.31], "O52": [7.72, 0.53, 11.42], "O53": [2.3, 9.81, 3.5], "O54": [0.19, 7.32, 6.65], "O55": [2.79, 6.46, 4.64], "O56": [10.61, 10.83, 8.56], "O57": [3.47, 7.97, 2.3], "O58": [5.57, 10.28, 1.34], "O59": [8.95, 9.64, -0.3], "O60": [5.37, 0.91, 7.2], "O61": [8.14, 7.46, 4.57], "O62": [7.1, 8.33, 7.02], "O63": [10.7, 9.17, 4.68], "O64": [1.09, 4.36, 10.06], "O65": [9.1, 3.02, 3.86], "O66": [0.47, 6.8, 9.77], "O67": [8.19, 9.33, 2.62], "O68": [4.89, 10.07, 5.2], "O69": [5.29, 7.09, 5.11], "O70": [1.27, 7.32, 1.15], "O71": [0.41, 4.92, 7.39], "O72": [1.51, 1.97, 10.61], "O73": [8.54, 5.43, 7.22], "O74": [4.37, 6.29, 0.14], "O75": [7.69, 0.67, 2.88], "O76": [10.01, 2.09, 9.04], "O77": [4.01, 3.38, 8.98], "O78": [9.32, 4.5, 9.63], "O79": [0.77, 4.07, 4.46], "O80": [5.13, 5.16, 3.13], "O81": [9.46, 8.28, 8.15], "O82": [4.26, 2.41, 1.27], "O83": [7.54, 1.86, 9.11], "O84": [6.68, 6.8, 1.4], "O85": [0.9, 9.48, -0.3], "O86": [7.26, 10.9, 5.1], "O87": [6.61, 5.03, 5.09], "O88": [9.15, 2.34, 6.62], "O89": [2.61, 4.49, 6.27], "O90": [5.66, 8.41, 3.12], "O91": [1.95, 1.58, 3.46], "O92": [3.05, 0.81, 5.67], "O93": [2.23, 11.33, 0.97], "O94": [5.2, 0.71, 3.31], "O95": [0.23, 1.56, 5.35], "O96": [3.02, 5.78, 8.99], "O97": [1.09, 10.68, 6.47], "O98": [4.92, 5.58, 7.08], "O99": [10.31, 0.84, 0.31], "O100": [0.56, 3.38, 1.78], "O101": [10.72, 9.29, 1.93], "O102": [6.3, 4.62, -0.23], "O103": [8.11, 5.24, 2.87], "O104": [4.79, 9.66, 7.92], "O105": [6.48, 3.09, 1.97], "O106": [8.74, 6.89, 10.13], "O107": [1.59, 2.31, 7.4], "Gd108": [7.64, 8.37, 9.2]}}, "gap_in_hse06_ev": 5.76, "gap_in_r2scan_ev": 4.62, "levels": [{"charges": "0/−1", "above_valence_edge_in_hse06_ev": 1.21, "below_conduction_edge_in_hse06_ev": 4.55, "above_valence_edge_in_r2scan_ev": 0.55, "notes_on_hse06": ["Here a carrier lies mainly on the film's atoms beyond the defect's first neighbours at charge 0, in a trap that the film has anyway or that the defect made."]}], "states_in_hse06": [{"charge": "0", "unpaired_electrons": 8, "carriers": "some trapped elsewhere in the film", "lowest_of_the_charges_tried_at_fermi_levels": "below 1.21 eV", "formation_energy_in_r2scan_ev": 2.95, "bonds_of_the_added_Gd": "O at 2.22, O at 2.23, O at 2.25, O at 2.27, O at 2.31, O at 2.35, O at 2.41 Å", "atoms_with_most_spin": [{"atom": "Gd108", "spin": 6.97}, {"atom": "O58", "spin": 0.62, "from_the_added_atom_angstrom": 4.0, "bonds": "Hf at 2.22, Hf at 2.31, Hf at 2.41, Hf at 2.50 Å"}, {"atom": "O39", "spin": 0.35, "from_the_added_atom_angstrom": 2.2, "bonds": "Hf at 2.05, Hf at 2.11, Gd at 2.22 Å"}], "other_minima": [{"uncorrected_energy_over_this_in_hse06_ev": 0.66, "unpaired_electrons": 8, "carriers": "on or beside the defect"}], "unpaired_electrons_tried_in_either_method": [8], "starts": {"HSE06": 3, "r²SCAN": 9}, "largest_force_ev_per_angstrom": 0.023, "relaxed_positions_of_atoms_that_moved_over_0.15_angstrom": {"Hf5": [5.02, 8.0, 1.06], "Hf12": [2.32, 2.43, 1.55], "Hf24": [4.16, 10.22, 10.09], "O39": [5.81, 8.97, 10.52], "O40": [3.34, 8.52, 10.91], "O50": [7.57, 10.57, 8.36], "O58": [5.35, 10.28, 1.23], "O59": [9.07, 9.71, -0.23], "O93": [2.62, 11.13, 0.62], "O94": [5.22, 0.57, 3.24], "O104": [4.76, 9.82, 8.1]}}, {"charge": "−1", "unpaired_electrons": 7, "carriers": "on or beside the defect", "lowest_of_the_charges_tried_at_fermi_levels": "above 1.21 eV", "formation_energy_in_r2scan_ev": 3.5, "correction_included_in_hse06_ev": 0.1, "bonds_of_the_added_Gd": "O at 2.16, O at 2.22, O at 2.26, O at 2.26, O at 2.31, O at 2.36, O at 2.41 Å", "atoms_with_most_spin": [{"atom": "Gd108", "spin": 6.96}], "unpaired_electrons_tried_in_either_method": [7], "starts": {"HSE06": 1, "r²SCAN": 10}, "largest_force_ev_per_angstrom": 0.051, "relaxed_positions_of_atoms_that_moved_over_0.15_angstrom": {"O39": [5.72, 8.67, 10.27], "O50": [7.54, 10.56, 8.39], "O59": [9.06, 9.71, -0.21], "O83": [7.55, 1.95, 9.23]}}]}